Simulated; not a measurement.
{"fragment": "SiH3N(CH3)2", "formula": "SiC2H9N", "covered_by": "CH3*, 12 in the cell, or 7.9 a nm²", "face": "TaSi₂(10-12)", "about": "Part of a network of reactions for the thermal atomic layer deposition of TaSi2 on itself. The slab was cut from the crystal at rev-vdW-DF2's lattice (a = 4.800, c = 6.586 Å), and is 7.6 Å thick, with its lowest 52% of atoms held and Si outermost. In rev-vdW-DF2 it had the lowest surface energy of 24 endings of 6 low-index faces that aren't polar, each in its smallest cell, at chemical potentials midway between those of the film's equilibria with its two neighbouring solids. In rev-vdW-DF2's tests of this slab with Cl, CO and an adatom, a finer k-mesh than the energies' moved an energy of adsorption by up to 0.009 eV (0.6%), a wider cell (where the site was the same) by 0.01 eV (0.7%), and more held layers by 0.06 eV (3.8%), where the percentages are of those energies' mean size.", "method": "Plane-wave PAW DFT in our DFT code. rev-vdW-DF2 made the structures and vibrations, from starts that learned potentials proposed, and r²SCAN+rVV10, optB88-vdW and RPBE are single points on those structures. optB88-vdW is close kin to rev-vdW-DF2, so their agreement shows little. RPBE has no dispersion, so it binds large fragments too weakly, to the slab and to each other. A star marks what is adsorbed. Energies are electronic, with no zero-point energy unless they say so. PET-MAD ran with D3 dispersion. The slab is Ta27Si60, with its lowest 45 atoms held, in a cell of 1.53 nm² by 27.5 Å, with a dipole correction. Its k-mesh is 2×2 shifted for structures and 3×3 shifted for energies, which are extrapolated from a Gaussian smearing of 0.2 eV. Each energy had a search for lower electronic states. rev-vdW-DF2's also tested for a magnet, and the other methods have spin only where it found one. In a bond or a structure the slab's atoms are marked (s) and the layer's (l), and z is from the slab's highest atom under the layer alone. Atoms count as bonded within 1.22 times the sum of their covalent radii plus 0.1 Å, and hollows of different stacking aren't told apart. Wavenumbers are with the slab held still, so by the reduced mass the stretch of a bond to one of its atoms is too low, by up to about half where that atom is much the lighter. The layer is held still too, so the stretch of a heavy atom's bond to one of its light atoms can be several times too low. The layer's copies are spectators, and whatever the equation names is added to them. Every structure has that same count, which stay whole on the slab but are arranged anew, and its energy is taken against the layer alone, as its own search arranged it, which needn't be the lowest way. What is added can squeeze the spectators into the rest of a small cell, which can cost more than on a wide face at this coverage. Only a metal atom that is added, bare or in a complex, may bond to spectators, and not if one of its ligands is their like. Any other bond to one counts as another species, and so as another step. Whether such a layer would form, or last at a process's temperature, isn't tested here.", "the_layer_alone_in_rev-vdW-DF2": {"copies_by_their_bonds": {"C to 1 Si": 7, "C to 1 Si and 1 Ta; H to 1 Ta": 3, "C to 1 Ta": 2}, "it_rebuilds_the_face": "It moves atoms of the slab by up to about 1.1 Å."}, "known_errors": ["Against 9 binding energies of H, O and small molecules on Ru, Rh and Ir, derived from measurements, the mean absolute error was 0.33 eV (29% of the mean size) in rev-vdW-DF2, 0.49 (43%) in r²SCAN+rVV10, 0.33 (29%) in optB88-vdW and 0.29 (25%) in RPBE. In rev-vdW-DF2, all of them were too strong. RPBE's error is mostly that of NH₃ and two alkanes, which it binds too weakly or not at all. In rev-vdW-DF2, 7 differences between them of over 0.2 eV (0.61 on average) were 25% off, and 100% had the right sign. So rev-vdW-DF2 missed our pass mark (0.2 eV and 25%, with differences under 50% off and 85% right in sign). Trends between faces are barely tested. No measured case had a halogen, a precursor or a large ligand, or was on Mo or a compound.", "That check is of clean faces. Among spectators only two values were checked, water's binding among O on Ru and CO's barrier to burning among O on Rh (with 0.44 of a layer, against the measured 0.5), and the mean absolute error was 0.18 eV (20% of the mean size) in rev-vdW-DF2, 0.33 (37%) in r²SCAN+rVV10, 0.18 (21%) in optB88-vdW and 0.27 (30%) in RPBE. These are too few for a pass.", "A lower arrangement may exist. A fragment that is no step's reactant has seldom had such a start.", "Of 161 random states and tops on covered faces, a search twice as long from another seed found one lower by over 0.1 eV for 29 (18%), by 1.12 eV at most, and only a higher one for 25. It found one for 1 of the 2 that had none.", "In 14 random cases with no spin in the narrower cells, VASP's r²SCAN+rVV10 gave the saddles' heights over their two ends within 0.008 eV of this program's on average (1.0% of their mean size), and 0.04 eV at worst."], "search": "The learned potential PET-MAD relaxed 112 starts, and then 96 changes to the lowest. The starts brought the free molecule down onto the layer or into a hole in it, or took its poses from the clean face, so a lower form may lie behind a barrier. Some were set aside, as it broke up (18 starts); one of the slab's atoms left its site (4 starts). Another learned potential relaxed the lowest again. DFT relaxed 5 of the proposed structures.", "reaction": "SiH3N(CH3)2(g) → SiH3N(CH3)2*", "its_energy_eV": {"covered": {"rev-vdW-DF2": -0.48, "r²SCAN+rVV10": -0.49, "optB88-vdW": -0.62, "RPBE": 0.18, "range": "0.80 eV, 181% of their mean size (0.14 eV without RPBE)", "signs": "differ, but only by RPBE's"}, "clean": {"rev-vdW-DF2": -1.66, "r²SCAN+rVV10": -1.82, "optB88-vdW": -1.48, "RPBE": -0.51}}, "rise_from_the_clean_face_eV": {"rev-vdW-DF2": 1.18, "r²SCAN+rVV10": 1.33, "optB88-vdW": 0.85, "RPBE": 0.69, "range": "0.64 eV, 63% of their mean size (0.48 eV without RPBE)", "signs": "agree"}, "in_rev-vdW-DF2": {"bonded": "it lies clear of the slab", "bonded_on_the_clean_face": "N to 1 Si; Si to 1 Si and 2 Ta; H to 1 Ta (×2)", "bonds_to_the_slab_Å": "none, and the nearest contact is 4.11 Å", "own_bonds_Å": {"C1–N5": 1.46, "N5–C6": 1.46, "N5–Si10": 1.74, "Si10–H11": 1.49, "Si10–H12": 1.49, "Si10–H13": 1.5}, "bader_charge_e": 0.01, "bader_charges_e": {"C1": 0.34, "N5": -1.44, "C6": 0.34, "Si10": 2.76}, "work_function_eV": {"the_layer_alone": 3.86, "with_it": 3.72}, "wavenumbers_cm-1": "25 40 47 65 88 100 152 180 244 270 272 361 654 673 696 894 935 941 978 1053 1086 1133 1158 1261 1396 1422 1427 1436 1453 1471 2099 2152 2164 2864 2869 2925 2936 2995 2998", "to_the_nearest_spectators_Å": ["H11–H(l) 2.39", "H3–H(l) 2.42", "N5–H(l) 2.51"], "structure_Å": "C1 0.00 0.00 4.51; H2 0.69 -0.84 4.34; H3 0.39 0.88 3.98; H4 0.01 0.23 5.60; N5 -1.33 -0.32 4.02; C6 -2.26 0.80 4.15; H7 -2.40 1.11 5.20; H8 -1.89 1.66 3.58; H9 -3.25 0.53 3.75; Si10 -1.93 -1.94 4.20; H11 -3.18 -2.05 3.38; H12 -0.88 -2.88 3.70; H13 -2.27 -2.34 5.61; H(l) -5.00 -2.41 1.88; H(l) 1.99 0.60 2.18; H(l) -1.92 -0.20 1.58"}, "notes": ["SiH3N(CH3)2* is bound differently on the clean face (N to 1 Si; Si to 1 Si and 2 Ta; H to 1 Ta (×2)), so the two faces' values are of unlike states."], "doubts": ["Some of these results are doubtful; see the notes after them."], "notes_on_the_results": {"doubts": ["SiH3N(CH3)2*, with the layer, moves an atom of the slab by about 1.1 Å, so it doesn't simply lie on the face as that was cut.", "In rev-vdW-DF2 1 of 5 starts of SiH3N(CH3)2* didn't stay as they were. The lowest of those moved an atom of the surface by 1.8 Å, 0.92 eV above the given state.", "On PET-MAD 18 of 112 starts of SiH3N(CH3)2* broke up, so it may split where it reaches the slab, as most of those starts put it in a ready hole in the layer. Its state is only the lowest that stayed whole.", "In rev-vdW-DF2 1 of 3 starts of SiH3N(CH3)2* on the clean face didn't stay as they were. The lowest of those became SiH2N(CH3)2* + H*, 0.13 eV above the given state, which may be short-lived."]}, "run_times": ["a search for a fragment's layers with the learned potential PET-MAD (167 atoms): 6,184 s on 16 vCPUs (AMD EPYC).", "anneals by molecular dynamics, and relaxations with a learned potential, and not DFT (135 atoms): 141 s on one shared H100.", "relaxations with a learned potential, and not DFT, 2 runs (135 to 148 atoms): 2 s each on one shared H100.", "rev-vdW-DF2 relaxation of a slab in our DFT code, 9 runs (135 to 148 atoms): 178 to 636 s each on 16 vCPUs (AMD EPYC, Intel Xeon).", "rev-vdW-DF2 single point on a slab in our DFT code, with a search for lower electronic states, 6 runs (135 to 148 atoms): 43 to 1,307 s each on 16 vCPUs (AMD EPYC, Intel Xeon).", "a search for a fragment's poses with the learned potential PET-MAD (100 atoms): 940 s on 16 vCPUs (AMD EPYC).", "a search for a fragment's poses among spectators with the learned potential PET-MAD (148 atoms): 2,879 s on 16 vCPUs (Intel Xeon).", "r²SCAN+rVV10 single point on a slab in our DFT code, with a search for lower electronic states, 4 runs (135 to 148 atoms): 247 to 793 s each on 16 vCPUs (AMD EPYC, Intel Xeon).", "optB88-vdW single point on a slab in our DFT code, with a search for lower electronic states, 4 runs (135 to 148 atoms): 90 to 169 s each on 16 vCPUs (AMD EPYC, Intel Xeon).", "RPBE single point on a slab in our DFT code, with a search for lower electronic states, 4 runs (135 to 148 atoms): 86 to 123 s each on 16 vCPUs (AMD EPYC, Intel Xeon).", "rev-vdW-DF2 force constants of an adsorbate by finite differences in our DFT code, 3 runs (148 atoms): 697 to 799 s each on 16 vCPUs (AMD EPYC, Intel Xeon).", "rev-vdW-DF2 relaxation with a molecule's height held in our DFT code, with the learned potential PET-MAD choosing the steps, 2 runs (148 atoms): 440 to 552 s each on 16 vCPUs (Intel Xeon)."]}